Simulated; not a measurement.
{"series": "B on Be's site in BeO, at each charge, as a scatterer of heat", "what_changes": "the charge", "about": "These values are gathered from the members' own records, and the series may have further members that aren't given here. A pair of members is compared in the methods that have both. The methods disagree on it if two put it in opposite orders, each by more than any stated margin, and it's otherwise too close to tell if one is within that margin. Signs are counted likewise. A percentage is null where the mean size is within the margin. Agreement between methods doesn't show that they're right.", "quantities": [{"quantity": "the thermal resistivity that 1e20 defects per cm³ add at 300 K, in m K/kW", "methods_and_checks": ["Each value is from VASP's force constants in that method, our T-matrix for one defect, and phono3py's Boltzmann equation, with our own sum over the three lowest branches. HSE06 and PBEsol take part of their force constants from r²SCAN, so the three aren't independent. Scattering by free carriers is left out, and for dopants that give them the measured added resistivity is typically four times r²SCAN's. For other impurities r²SCAN's is typically off by a factor of 1.6, either way. Both missed our pass mark of 1.5. Defects nearly always lower the conductivity, so the tally of signs says little here."], "members": [{"member": "a charge of +1", "r²SCAN": 1.16, "HSE06": 1.05, "PBEsol": 0.992}, {"member": "a charge of −1", "note": "In r²SCAN the guest has moved 0.8 Å off the site of the Be that it replaces, so it isn't a plain substitution.", "r²SCAN": 4.91, "HSE06": 4.52, "PBEsol": 4.35}], "agreement": {"all methods": {"on_each_member's_sign": {"agree": 2, "disagree": 0}, "on_each_pair's_order": {"agree": 1, "disagree": 0}}, "HSE06 against r²SCAN": {"on_each_member's_sign": {"agree": 2, "disagree": 0}, "on_each_pair's_order": {"agree": 1, "disagree": 0}, "mean_difference": -0.25, "mean_absolute_difference_as_percent_of_the_mean_size": 8.2, "mean_absolute_difference_in_changes_between_members_as_percent_of_their_mean_size": 7.5}, "PBEsol against r²SCAN": {"on_each_member's_sign": {"agree": 2, "disagree": 0}, "on_each_pair's_order": {"agree": 1, "disagree": 0}, "mean_difference": -0.364, "mean_absolute_difference_as_percent_of_the_mean_size": 12.0, "mean_absolute_difference_in_changes_between_members_as_percent_of_their_mean_size": 10.5}}}, {"quantity": "the fall in the conductivity, as a mean over directions, at 300 K with 1e20 defects per cm³, in per cent", "methods_and_checks": ["Each value is from VASP's force constants in that method, our T-matrix for one defect, and phono3py's Boltzmann equation, with our own sum over the three lowest branches. HSE06 and PBEsol take part of their force constants from r²SCAN, so the three aren't independent. Scattering by free carriers is left out, and for dopants that give them the measured added resistivity is typically four times r²SCAN's. For other impurities r²SCAN's is typically off by a factor of 1.6, either way. Both missed our pass mark of 1.5. Defects nearly always lower the conductivity, so the tally of signs says little here."], "members": [{"member": "a charge of +1", "r²SCAN": 28.7, "HSE06": 28.4, "PBEsol": 26.7}, {"member": "a charge of −1", "note": "In r²SCAN the guest has moved 0.8 Å off the site of the Be that it replaces, so it isn't a plain substitution.", "r²SCAN": 63.1, "HSE06": 63.1, "PBEsol": 61.5}], "agreement": {"margin": 1.0, "all methods": {"on_each_member's_sign": {"agree": 2, "disagree": 0}, "on_each_pair's_order": {"agree": 1, "disagree": 0}}, "HSE06 against r²SCAN": {"on_each_member's_sign": {"agree": 2, "disagree": 0}, "on_each_pair's_order": {"agree": 1, "disagree": 0}, "mean_difference": -0.15, "mean_absolute_difference_as_percent_of_the_mean_size": 0.3, "mean_absolute_difference_in_changes_between_members_as_percent_of_their_mean_size": 0.9}, "PBEsol against r²SCAN": {"on_each_member's_sign": {"agree": 2, "disagree": 0}, "on_each_pair's_order": {"agree": 1, "disagree": 0}, "mean_difference": -1.8, "mean_absolute_difference_as_percent_of_the_mean_size": 3.9, "mean_absolute_difference_in_changes_between_members_as_percent_of_their_mean_size": 1.2}}}, {"quantity": "the guest's mean stiffness against being moved alone, as a change in per cent from that of the atom that it replaces", "methods_and_checks": ["Each value is from VASP's force constants in that method, our T-matrix for one defect, and phono3py's Boltzmann equation, with our own sum over the three lowest branches. HSE06 and PBEsol take part of their force constants from r²SCAN, so the three aren't independent. Scattering by free carriers is left out, and for dopants that give them the measured added resistivity is typically four times r²SCAN's. For other impurities r²SCAN's is typically off by a factor of 1.6, either way. Both missed our pass mark of 1.5."], "members": [{"member": "a charge of +1", "r²SCAN": 72.0, "HSE06": 72.0, "PBEsol": 68.0}, {"member": "a charge of −1", "note": "In r²SCAN the guest has moved 0.8 Å off the site of the Be that it replaces, so it isn't a plain substitution.", "r²SCAN": 59.0, "HSE06": 60.0, "PBEsol": 55.0}], "agreement": {"margin": 2.0, "all methods": {"on_each_member's_sign": {"agree": 2, "disagree": 0}, "on_each_pair's_order": {"agree": 1, "disagree": 0}}, "HSE06 against r²SCAN": {"on_each_member's_sign": {"agree": 2, "disagree": 0}, "on_each_pair's_order": {"agree": 1, "disagree": 0}, "mean_difference": 0.5, "mean_absolute_difference_as_percent_of_the_mean_size": 0.8, "mean_absolute_difference_in_changes_between_members_as_percent_of_their_mean_size": 7.7}, "PBEsol against r²SCAN": {"on_each_member's_sign": {"agree": 2, "disagree": 0}, "on_each_pair's_order": {"agree": 1, "disagree": 0}, "mean_difference": -4.0, "mean_absolute_difference_as_percent_of_the_mean_size": 6.1, "mean_absolute_difference_in_changes_between_members_as_percent_of_their_mean_size": 0.0}}}]}